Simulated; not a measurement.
{"formula": "Sr2OSe", "space_group": "P2_1/c", "property": "electric field gradients and quadrupole couplings", "method": {"name": "r²SCAN+rVV10", "program": "dft", "known_error": "In our tests on 74 crystals, 83 quadrupole couplings of various elements lay typically 10% from the measured ones, and within 25% four times in five, though small ones can be far off."}, "notes": ["The gradients are for atoms at rest. Vzz is the tensor's principal value of largest size. A coupling is the size of eQVzz/h, for the isotope's tabulated quadrupole moment Q (Stone, IAEA, INDC(NDS)-0833, 2021). A site's number counts its element's sites in the structure's order.", "The remaining notes are on the crystal's structure and ground state.", "The gap in r²SCAN+rVV10 is typically 20 to 30% too narrow, by our tests."], "caution": "Some of these results are doubtful; see the notes after them.", "structure": {"cell": {"a": 7.481, "b": 7.934, "c": 6.764, "beta": 104.98}, "sites": [["Sr", "4e", 0.0597, 0.1196, 0.2323], ["Sr", "4e", 0.3691, 0.7497, 0.9668], ["O", "4e", 0.138, 0.6658, 0.6401], ["Se", "4e", 0.3144, 0.0799, 0.6926]], "relaxed_in": "r²SCAN+rVV10", "starting_structure": "a calculated one from the Alexandria database"}, "values": {"sites": {"Sr1": {"Vzz_1e21_V_per_m2": -10.1, "asymmetry": 0.57, "isotope": "87Sr", "quadrupole_coupling_size_MHz": 74.5, "highest_NQR_line_MHz": 12.1}, "Sr2": {"Vzz_1e21_V_per_m2": 5.31, "asymmetry": 0.54, "isotope": "87Sr", "quadrupole_coupling_size_MHz": 39.2, "highest_NQR_line_MHz": 6.37}, "O": {"Vzz_1e21_V_per_m2": -1.22, "asymmetry": 0.67, "Vzz_axis": "at 27° to its shortest bond (to Sr)", "isotope": "17O", "quadrupole_coupling_size_MHz": 0.758, "highest_NQR_line_MHz": 0.212}, "Se": {"Vzz_1e21_V_per_m2": 1.27, "asymmetry": 0.99}}}, "ground_state": {"method": "r²SCAN+rVV10", "program": "dft", "energy_above_hull_meV_per_atom": 93, "magnetic_order": "none"}, "notes_on_the_results": {"notes": ["By Löwdin's projections, O's p orbital along the axis of Vzz holds 1.68 electrons, and the two across it 1.66 each on average. These counts move charge from anions to cations, so they compare only between sites with like neighbours, and to about 0.03 electron. In our tests an imbalance of under 0.2 electron followed the gradient poorly.", "Where the asymmetry is near 1, Vzz's sign and axis say little.", "The remaining notes are on the crystal's structure and ground state.", "Another structure of this formula, one from Alexandria in space group P4/nmm, lies 21 meV per atom below the crystal."]}, "run_times": {"this_property": ["r²SCAN+rVV10 single point with electric field gradients (16 atoms, 120 k-points): 14 s on 16 vCPUs (AMD EPYC).", "r²SCAN+rVV10 single point (16 atoms, 120 k-points): 16 s on 16 vCPUs (AMD EPYC).", "Together these used 8.0 vCPU-minutes."]}}